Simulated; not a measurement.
{"formula": "CaAcMg2", "space_group": "Fm-3m", "property": "orbital make-up of the electronic states", "method": {"name": "r²SCAN, with Löwdin's projections of the states", "program": "our DFT code", "known_error": "In our tests on 61 crystals, our DFT code and VASP agreed within 0.05 eV on a centre and 1 point on a share nine times in ten, but another choice of orbitals often changes a share by 10 to 60% of itself, and typically moves a centre by 0.1 eV, or by 0.3 for an early metal's d and 0.7 for a metal's p."}, "notes": ["Our DFT code projects the states on free atoms' orbitals, made orthogonal by Löwdin's method, and our own script averages over energy, so counts and shares are approximate.", "A shell's centre is the mean energy of the middle 80% of its filled states, over all its element's atoms, and its marks are the means around their 10% and 90% points. Its count includes its share of the bonds, so a formally empty shell has one too.", "Energies are from the Fermi level, and states are counted down to −12 eV, or −17 for Ac 6d. A shell may have gaps between its marks, so its centre is a mean and needn't be a level. Weight in a distant band can pull a mark far out, and the centre too.", "Densities of states are of both spins, and are converged to about 5%, except beside narrow peaks and in dips. Those at the Fermi level are averaged over about 0.1 eV, so beside a steep edge they take in its tail.", "The rest of the states lies in shells that aren't named, such as most elements' outer s, or in no orbital, as between the atoms. Most metals' empty p shells aren't projected on, so their neighbours' counts and shares take in part of that weight.", "The empty d shell of Ca is projected on for the shares, and not for the counts.", "The d shells of Ca and Ac are wide enough to take in part of the neighbours' states, so their weight in the filled states and at the Fermi level can be too high.", "The f shell of Ac is empty in the free atom, so its count is mixed in from other states, and its weight in the filled states and at the Fermi level depends much on the projection.", "The values leave out spin–orbit coupling."], "structure": {"cell": {"a": 8.131}, "sites": [["Ca", "4a", 0, 0, 0], ["Ac", "4b", 0.5, 0.5, 0.5], ["Mg", "8c", 0.25, 0.25, 0.25]], "relaxed_in": "r²SCAN", "starting_structure": "a calculated one from the Materials Project"}, "values": {"filled_shells": {"Ac 6d": {"electrons_per_atom": 3.4, "centre_eV": -1.17, "lower_mark_eV": -2.7, "upper_mark_eV": -0.2}, "Ac 5f": {"electrons_per_atom": 0.3, "centre_eV": -0.83, "lower_mark_eV": -2.6, "upper_mark_eV": -0.1}}, "states_at_the_fermi_level_per_eV_per_atom": 0.95, "mean_states_per_eV_per_atom_in_ranges_from_the_fermi_level": {"−1.5 to 0 eV": 0.73, "−0.3 to 0 eV": 0.78, "0 to 0.3 eV": 0.72, "0 to 1.5 eV": 0.67}, "shares_at_the_fermi_level_percent": {"Ac 6d": 44, "Ca 3d": 14, "Ac 5f": 9, "the rest": 32}, "states_at_the_fermi_level_per_eV_per_atom_of_its_element": {"Ca 3d": 0.55, "Ac 6d": 1.69, "Ac 5f": 0.34}}, "ground_state": {"method": "r²SCAN", "program": "our DFT code", "energy_above_hull_meV_per_atom": 4, "magnetic_order": "none"}, "notes_on_the_results": {"notes": ["Within 1.5 eV of the Fermi level the density of states, per eV and atom and averaged over about 0.1 eV, is highest (1.04) at −0.50 eV. It stays above half of that from −1.08 to +0.28 eV. Within 1.5 eV of the Fermi level it is lowest (0.29) at +1.10 eV."]}, "run_times": {"this_property": ["Our DFT code, r²SCAN single point with density of states, 2 runs (4 atoms, 8×8×8 k-mesh, 14×14×14 k-mesh for the density of states): 16 to 19 s each on 4 vCPUs (Intel Xeon).", "Of these, the runs added for the analysis of the shells (methods run: r²SCAN) used 64 vCPU-seconds.", "Of these, the runs added for the analysis of the Fermi level (methods run: r²SCAN) used 76 vCPU-seconds.", "A calculation may also rest on runs that weren't added for it."]}}